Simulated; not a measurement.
{"formula": "ZnGa2SiAs4", "space_group": "I-42m", "property": "point defect", "of": {"defect": "O on As's site"}, "method": {"name": "r²SCAN supercell at one k-point, searched from several starting structures in PBEsol, corrected for its size, and set against HSE06's band edges", "program": "VASP 6.6.1, with our DFT code for the band edges and the permittivity, and pydefect 0.10.1 for the correction", "known_error": "Twenty donors' levels were 0.15 eV from measured ones on average, but the seven deeper than 0.1 eV were 0.4 off and the worst 1.4; formation energies were 0.5 eV off for Schottky and Frenkel pairs, nearly all in halides, and a like calculation of neutral oxygen vacancies was 0.8 eV off."}, "notes": ["O₂ is taken as no richer than at 1000 K and 1 bar, and all else is at 0 K.", "Only the nearest neighbours are listed, so longer bonds may be left out.", "The remaining notes are on the crystal's structure and ground state.", "The gap in r²SCAN is typically 20 to 30% too narrow, by our tests."], "caution": "Some of these results are doubtful; see the notes after them.", "values": {"host_band_gap_eV": 1.68, "stable_charges": [1, -1], "further_charges_may_be_stable": true, "transition_levels": [{"charges": "+1/-1", "above_valence_band_eV": 0.79, "below_conduction_band_eV": 0.89}], "formation_energy_with_fermi_level_at_valence_band_top_eV": {"+1": 2.33, "0": 3.2, "-1": 3.9, "-2": 5.9}, "formation_energy_with_fermi_level_in_mid_gap_eV": 3.06, "growth_for_these_energies": {"favours_the_defect": "most", "chemical_potentials_from_elements_at_0_K_eV": {"O": -4.53, "As": -0.55}, "in_equilibrium_with": ["elemental Zn", "solid GaAs from the Materials Project", "solid SiO₂ from the Materials Project"]}, "capture_of_a_carrier": {"charge_before": 0, "captures": "hole", "zero_phonon_line_eV": 0.87, "relaxation_energy_eV": 0.4, "mean_phonon_energy_meV": 20, "huang_rhys_factor": null, "classical_barrier_to_nonradiative_capture_eV": 0.13, "emission_peak_if_radiative_eV": 0.47, "emission_width_at_300_K_eV": 0.35}}, "structure": {"cell": {"a": 5.637, "c": 11.126}, "sites": [["Zn", "2a", 0, 0, 0], ["Ga", "4d", 0, 0.5, 0.25], ["Si", "2b", 0, 0, 0.5], ["As", "8i", 0.2435, 0.2435, 0.3781]], "relaxed_in": "r²SCAN", "starting_structure": "a calculated one from the Alexandria database"}, "ground_state": {"method": "r²SCAN", "program": "our DFT code", "energy_above_hull_meV_per_atom": 1, "magnetic_order": "none"}, "notes_on_the_results": {"notes": ["Charges from +1 to −3 were calculated, in a supercell of 48 atoms whose images lie 10.5 Å apart. There, at one mean-value k-point, away from Γ, VASP relaxed 17 defect structures with PBEsol, and then, with r²SCAN, the best at each charge that the defect held. A relaxation stops, often at its first step in the second functional, once it is predicted to gain under 4 meV more in the first or 8 meV in the second, and that gain is counted. One that runs out of steps may have up to 50 meV left. The size correction (after Kumagai and Oba) uses a static permittivity of 13.1.", "Aligned by the mean electrostatic potential, HSE06's valence-band top lies 0.19 eV below r²SCAN's, and its conduction-band bottom 0.22 eV above r²SCAN's, whose gap is 1.27 eV with the supercell's settings. Unless it is said below, a deep level stays put while those edges move, so its depth changes by that edge's shift.", "The level (+1/−1) takes more than one electron at once, but there the charge 0 lies 0.08 eV higher, so near that a negative U isn't shown.", "At a charge of +1, it has 1 Si at 1.72 Å and 2 Ga at 2.14 to 2.27 Å, where As had 1 Si at 2.37 Å, 1 Zn at 2.45 Å and 2 Ga at 2.45 Å (of which 1 Zn is now 3.45 Å away), and lies 0.6 Å off the site. At a charge of −1, it has 1 Si at 1.63 Å, 1 Zn at 2.04 Å and 1 Ga at 2.52 Å, where As had 1 Si at 2.37 Å, 1 Zn at 2.45 Å and 2 Ga at 2.45 Å (of which 1 Ga is now 2.93 Å away), and lies 0.9 Å off the site, and one Ga atom has moved 0.8 Å towards the defect's site.", "At a charge of 0 the defect can capture a hole from the valence-band top, which frees 0.87 eV. The atoms then move, by 9.3 amu^½ Å in mass-weighted distance, and give 0.40 eV to phonons, so the emission peaks at 0.47 eV. Of that relaxation, 0.02 eV is the correction for the cell's size, mostly for the ions' polarisation beyond it. The motion and its forces are only those within the cell. By the forces that set off that motion, the phonons' mean energy is 20 meV, and so the Huang–Rhys factor is 20. That makes the band 0.21 eV wide at half its height in the cold, and 0.35 eV at 300 K. The two states' parabolas cross 0.13 eV up, which is the classical barrier to capture without light. Any error in HSE06's gap passes into these energies. This capture is at the level (+1/0), 0.87 eV above the valence-band top and 0.81 eV below the conduction-band bottom. That isn't among the levels above, since the state at a charge of 0 misses being stable by 0.08 eV where it comes nearest. In that state, with one unpaired electron and 41% of the atoms' spin on one Ga, it has 1 Si at 1.70 Å, 1 Ga at 2.12 Å and 1 Zn at 2.19 Å, where As had 1 Si at 2.37 Å, 1 Zn at 2.45 Å and 2 Ga at 2.45 Å (of which 1 Ga is now 2.98 Å away), and lies 0.6 Å off the site. Stiff modes rule the phonons' mean energy, and far softer ones the atoms' motion, so that Huang–Rhys factor can't be trusted. In our tests in GaN, this method's emission peaks were 0.15 to 0.9 eV too low.", "With the Fermi level at the valence-band top, the formation energy is 8.26 eV at a charge of −3. By these runs that charge is never stable, and in a larger cell the defect may not keep it."]}, "run_times": {"this_property": ["Our DFT code, r²SCAN single point (8 atoms, 75 k-points): 11 s on 4 vCPUs (AMD EPYC).", "Our DFT code, HSE06 single point with band energies (8 atoms, 5×5×5 k-mesh, bands at 3 k-points): 82 s on 16 vCPUs (AMD EPYC).", "Our DFT code, r²SCAN single point with band energies (8 atoms, 5×5×5 k-mesh, bands at 4 k-points): 11 s on 4 vCPUs (AMD EPYC).", "Our DFT code, r²SCAN DFPT Γ-point phonons, permittivity and Born charges with their ground state (8 atoms, 147 k-points, 8×8×8 k-mesh for the density and further k-points of its own for the field's response): 42 s on 16 vCPUs (AMD EPYC).", "pydefect, finite-size charge corrections, 23 runs: 1 to 3 s each on 4 vCPUs (AMD EPYC), summing to 55 s.", "Its runs, timed or not, include those on the perfect crystal, and any on an element, but not those behind its hull of competing phases."]}}